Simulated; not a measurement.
{"title": "Selective deposition: binding and first reactions of AlEt₃ [triethylaluminium] on bare Ru(0001)", "notation": "A star marks what is bound to the surface. Et is ethyl.", "series": [{"series": "Selective deposition: AlEt₃ [triethylaluminium] on each surface", "what_changes": "the surface"}, {"series": "Selective deposition: each precursor on bare Ru(0001)", "what_changes": "the precursor"}], "method": {"slab": "The slab was cut from the bulk crystal, with 4 atomic layers. The lowest 2 are held at the bulk's places. For this record DFT relaxed all but the 32 held atoms of the slab's 64 (Ru₆₄), in a periodic cell of 10.79 by 10.79 Å at 120° (1.01 nm²) that is 27.5 Å high.", "dft": "Plane-wave PAW DFT, with a cutoff of 510 eV (around which the plane waves fade out), a 3×3 mesh of k-points shifted from Γ by 0.5 and 0.5 of a step, Gaussian smearing of 0.2 eV and a dipole correction. Each gas is one molecule in a box, at the same cutoff. Structures were converged on r²SCAN+rVV10's own forces, to 0.03 eV/Å unless a doubt says otherwise, by our optimiser, in which a learned potential only chooses the next point. Each energy is then a single point with a search for lower electronic states, magnetic ones included. The values in optB88-vdW, rev-vdW-DF2 and RPBE are such single points on r²SCAN+rVV10's structures, and not those methods' own minima or saddles. RPBE has no dispersion term, so can put a state that dispersion binds, as it does a large adsorbed molecule, far too high.", "search_for_poses": "Poses of the whole molecule were proposed by the learned potential PET-MAD-S 1.6.0 and another learned potential, from 240 starts and by brief heating. DFT relaxed 7 of the lowest. The bound state is the lowest that stayed whole, of those and of the reactions' own starts, and a lower one may exist.", "search_for_reactions": "The sorts of reaction were chosen by rule, from the molecule's groups and the face's sites. Each was searched with the potential PET-MAD (PET-MAD-S 1.6, learned from r²SCAN without spin), with D3(BJ) added, from many docked starts at a few sites of each kind and from the lowest poses, by climbing from half-made bonds and by driving them. DFT followed the likeliest paths of the likeliest sorts, going by their tops and by how firmly their products are held. A product is its own path's, where one was joined, and a lower one may lie at another site. No barrier was searched for between the gas, the bound state and a path's own start. A lower path, or another reaction altogether, may exist.", "warnings": "The optimiser's points go through the program's interface for dynamics, which can warn of a trajectory's energy whenever the search jumps to an unrelated structure. A real change of electronic state at a given structure shows against its single point, and is then listed as a doubt.", "states": "All of these are r²SCAN+rVV10's, unless a key names another method. An atom's number is its place in the cell, and a bonded neighbour is any atom within about 1.3 times the sum of the covalent radii, which at a saddle can be a mere contact. Energies count from the surface before the step, with any arriving gas far away. An imaginary wavenumber is from DFT's curvature along a direction that the optimiser's model gave, so its size is a lower limit. Where a molecule has no bound empty level, its LUMO is a state of its box. A d band's centre is taken from 10 eV below the Fermi level to 5 eV above. The dipole is the whole cell's, and is positive where its positive end is on top. Positions are those of the molecule and the atoms that hold it, with the vacuum along +z."}, "known_errors": ["This method's transition states missed our check against measurements: r²SCAN+rVV10 put 18 of 19, mostly of small molecules on silicon and metals, lower against the gas than experiments do, and was off by 0.38 eV on average (76% of their mean size, or 3.7 decades in a rate at 250 °C), and rev-vdW-DF2 by 0.30 eV (59%). A second check judged r²SCAN+rVV10's mean errors by pass marks that we fixed beforehand. Its measurements are mostly of small molecules, and its desorptions mostly of weakly bound ones, near 200 K. The 55 free-energy barriers to desorption from metals were 22% off, mostly too high, which passes, but is no better than guessing one value for all (rev-vdW-DF2 was 30% off, mostly too low, and misses). Without Au and Ag r²SCAN+rVV10's error is 32%, which would miss. The 31 on bare oxides and graphite were 18% off, which passes (rev-vdW-DF2 was 29% off, and misses). The 20 prefactors of desorption were 1.5 decades off, mostly too high, which only just passes, but is no better than guessing one value for all. The 16 free-energy barriers to a first reaction on metals were 26% off, mostly too low, which misses (rev-vdW-DF2 was 26% off, mostly too low, and misses). The 14 free-energy barriers to a layer's decomposition on metals were 51% off, mostly too high, which misses, and is no better than guessing one value for all (rev-vdW-DF2 was 50% off, and misses). The worst was four times too high, in a perfect layer that left its fragments no free site, and 3 more layers gave no value. The 10 chances that a precursor reacts at a collision were 4.2 decades off, too high in 8, which misses, and is no better than guessing one value for all (rev-vdW-DF2 was 4.0 decades off, too high in 8, and misses). About half of those references are our estimates from the dose that saturates a face, whereas the calculation is for its best site. The 12 chances that H₂ or CH₄ reacts at a collision with a metal were 1.6 decades off, too high in 12, which passes (rev-vdW-DF2 was 1.0 decades off, too high in 10, and passes). The 43 full layers' densities were 27% off, which misses. On metals the outcome was right for 42 of 43 molecules that react on heating, and 18 of 27 that leave whole, which misses. Another 5 of its slowest cases hadn't ended. No rate was checked for a precursor of Mo, Ru or Hf, on a native oxide, or for any precursor on a layer.", "In r²SCAN+rVV10, 39 bound states moved by 0.02 eV on average (1% of the binding), and by 0.2 eV at most. The tops of 34 fastest reactions moved by 0.11 eV (11% of the barrier): four were lower by 0.1 to 0.5 eV, and three were higher, the worst by 0.8 and 1.2 eV. Once a slower reaction's top fell by 0.5 eV, which made it the fastest. Both searches share their potentials and their rules for sites, so they can miss the same path.", "Outside the rates, energies are electronic ones, extrapolated to no smearing, with no zero-point, thermal or entropy terms and no spin–orbit coupling. They hold for this slab and coverage, and the slab's size wasn't varied for this case.", "The face is one ideal slab, without steps, defects or impurities other than any that its description names, and it carries one such molecule in each cell.", "These are calculated steps on ideal slabs, and no forecast of whether or where a film grows, even where the methods agree. A rule that we built on such steps called 22 of 50 published cases of selective deposition rightly (44%), where always saying “no selectivity” gets 25."], "binding": {"value": {"quantity": "adsorption energy, which is negative where it binds. With its sign turned it's the barrier to desorption, if none lies in the way of adsorption", "eV": {"r²SCAN+rVV10": -2.96, "optB88-vdW": -2.32, "rev-vdW-DF2": -2.44, "RPBE": -0.39}, "agreement": "The slab's 3 methods with dispersion agree on the sign, and span 0.64 eV, or 22% of r²SCAN+rVV10's value. RPBE, without dispersion, has the same sign as r²SCAN+rVV10."}, "relaxed_poses_above_the_lowest_in_r²SCAN+rVV10_eV": "0.00 (it reacted), 0.36, 0.36, 0.37 (it reacted), 0.40, 0.55, 0.60. These are the relaxations' own energies, before any search for a lower magnetic state.", "held_by": "3 bonds between its Al and the face's Ru and 2 bonds between its C and the face's Ru", "shortest_distances_Å": {"its Al to the face's Ru": 2.51, "its C to the face's Ru": 2.24}, "its_most_stretched_bond": "Al–C, by 19%", "states": {"the surface alone": {"bonded_neighbours_Å": {"Ru50": "9 Ru at 2.57 to 2.70", "Ru61": "9 Ru at 2.57 to 2.70"}, "bader_charges_e": {"Ru50": -0.06, "Ru61": -0.06}, "work_function_eV": 5.15, "d_band_centres_from_the_fermi_level_eV": {"Ru50": -1.65, "Ru61": -1.65}, "dipole_e_Å": 0.02}, "the free molecule": {"bonded_neighbours_Å": {"Al65": "C81 1.96, C67 1.96, C74 1.96"}, "bader_charges_e": {"Al65": 2.32}, "homo_lumo_gap_eV": {"r²SCAN+rVV10": 5.07}}, "the bound molecule": {"bonded_neighbours_Å": {"Ru50": "C81 2.24, Al65 2.51, 9 Ru at 2.63 to 2.85", "Ru61": "Al65 2.51, 9 Ru at 2.56 to 2.85", "Al65": "C67 1.98, C81 2.32, C74 2.34, H79 2.02, Ru61 2.51, Ru50 2.51, Ru49 2.56"}, "bader_charges_e": {"Ru50": -0.17, "Ru61": -0.42, "Al65": 2.2, "sum over the atoms from the gas": 0.54}, "work_function_eV": 4.09, "dipole_e_Å": 0.59}}, "vibrations": {"method": "r²SCAN+rVV10, harmonic, with imaginary wavenumbers written as negative", "moving_atoms": "C6H15Al", "zero_point_energy_less_the_reactants_eV": -0.04, "wavenumbers_per_cm": [3080, 3054, 3051, 3040, 3026, 3001, 2985, 2978, 2973, 2943, 2841, 2833, 2789, 2767, 2659, 1512, 1494, 1479, 1475, 1437, 1429, 1426, 1415, 1412, 1394, 1379, 1348, 1276, 1246, 1214, 1194, 1185, 1175, 1010, 1006, 998, 983, 963, 955, 919, 887, 877, 626, 602, 583, 560, 402, 395, 362, 302, 278, 275, 239, 228, 213, 194, 189, 149, 139, 119, 95, 92, 85, 64, 46, 25]}, "positions_Å": "Ru49 1.40 0.75 12.42; Ru50 0.01 3.19 12.40; Ru61 -1.43 0.73 12.29; Al65 -0.15 1.54 14.29; C66 -1.29 -0.35 16.22; C67 -1.06 1.15 16.01; H68 -1.78 -0.56 17.18; H69 -1.93 -0.77 15.44; H70 -0.36 -0.93 16.20; H71 -0.50 1.57 16.85; H72 -2.02 1.67 16.00; C73 3.26 1.13 14.96; C74 1.93 0.50 14.59; H75 3.58 0.85 15.97; H76 4.12 0.75 14.34; H77 3.27 2.22 14.89; H78 2.00 -0.60 14.65; H79 1.27 0.70 15.46; C80 -0.90 4.55 15.14; C81 0.29 3.81 14.53; H82 -1.20 5.42 14.52; H83 -1.78 3.92 15.25; H84 -0.65 4.98 16.12; H85 0.74 3.17 15.32; H86 1.13 4.52 14.40"}, "reactions": [{"sort": "scission of its Al–Et bond", "equation": "AlEt₃ → AlEt₂* + Et*", "reacting_bonds": {"where_the_path's_search_began": "over one Ru atom", "bonds_to_break": ["Al65–C74"], "pairs_that_the_search_drew_together": ["Al65–Ru55", "C74–Ru55"]}, "outcome": "No barrier was found along this path. DFT followed it downhill to the reacted state. It starts 0.34 eV below the reactants apart, with the gas's nearest atom 3.6 Å from one of the surface's. The product has a lower form, which a learned potential found and DFT relaxed, and the way to it wasn't calculated. The reaction energy is that form's.", "values": [{"quantity": "reaction energy with all the products on the surface, from the reactants apart", "eV": {"r²SCAN+rVV10": -3.29, "optB88-vdW": -2.54, "rev-vdW-DF2": -2.8, "RPBE": -0.72}, "agreement": "The slab's 3 methods with dispersion agree on the sign, and span 0.75 eV, or 23% of r²SCAN+rVV10's value. RPBE, without dispersion, has the same sign as r²SCAN+rVV10."}], "states": [{"state": "the path's start", "is": "no minimum, but the point from which DFT's free relaxation began, as the potential's search placed it", "energy_eV": -0.34, "lengths_Å": {"Al65–C74": 1.97, "Al65–Ru55": 4.84, "C74–Ru55": 4.79}}, {"state": "the path's end", "is": "a minimum", "energy_eV": -3.05, "lengths_Å": {"Al65–C74": 3.02, "Al65–Ru55": 2.63, "C74–Ru55": 2.18}, "bonded_neighbours_Å": {"Ru55": "C74 2.18, 9 Ru at 2.59 to 2.86, Al65 2.63", "Al65": "C81 1.97, C67 2.17, Ru50 2.47, Ru54 2.53, Ru55 2.63", "C74": "H79 1.10, H78 1.17, C73 1.52, Ru55 2.18, Ru60 2.38"}, "bader_charges_e": {"Ru55": -0.16, "Al65": 2.13, "C74": -0.26, "sum over the atoms from the gas": 0.53}, "work_function_eV": 4.17, "dipole_e_Å": 0.55, "other_bonds_since_the_reactants": "Ru50–Al65, Ru54–Al65, Ru54–C67, Ru60–C74 and Ru60–H78 formed"}, {"state": "the settled product", "bonded_neighbours_Å": {"Ru55": "H79 1.86, C74 2.34, 9 Ru at 2.61 to 2.85, Al65 2.62", "Al65": "C81 1.97, Ru50 2.43, Ru54 2.49, Ru55 2.62", "C74": "H78 1.16, H79 1.19, C73 1.54, Ru56 2.13, Ru60 2.33, Ru55 2.34"}, "bader_charges_e": {"Ru55": -0.2, "Al65": 2.0, "C74": -0.33}, "work_function_eV": 4.04, "dipole_e_Å": 0.62}], "positions_Å": {"the settled product": "Ru50 -0.07 3.06 12.30; Ru53 4.04 0.77 12.31; Ru54 2.79 3.04 12.43; Ru55 1.35 5.49 12.41; Ru56 0.06 7.76 12.33; Ru60 2.69 7.81 12.31; Al65 1.23 3.64 14.27; C66 4.59 2.82 15.04; C67 3.52 2.06 14.25; H68 4.98 2.23 15.87; H69 5.49 3.10 14.44; H70 4.19 3.76 15.43; H71 2.72 1.77 14.94; H72 3.97 0.98 14.14; C73 0.49 7.60 15.30; C74 1.23 7.19 14.02; H75 0.46 8.69 15.37; H76 -0.54 7.23 15.29; H77 0.99 7.21 16.20; H78 2.30 7.59 14.19; H79 1.43 6.03 14.19; C80 -0.33 4.04 16.68; C81 1.12 3.82 16.22; H82 -0.96 3.19 16.43; H83 -0.40 4.19 17.76; H84 -0.78 4.91 16.20; H85 1.54 2.94 16.71; H86 1.75 4.66 16.54"}, "notes_on_the_results": {"doubts": ["In its product's settled form a further bond (Al–C) is 42% longer than in the gas, and so has all but parted."]}}, {"sort": "scission of one of its C–H bonds", "equation": "AlEt₃ → AlC₄H₉* + C₂H₅* + H*, in which further bonds part too", "reacting_bonds": {"where_the_product's_search_began": "at a C bonded to one C and three H, over one Ru atom", "bonds_to_break": ["C80–H83"], "pairs_that_the_search_drew_together": ["H83–Ru59", "C80–Ru59"]}, "outcome": "No path for this step was found, so the barrier is unknown. The search ended thus: “It reacted in another way first.” The product is the lowest that a separate search with the potential found, relaxed by DFT.", "doubts": ["Some of these results are doubtful; see the notes after them."], "values": [{"quantity": "reaction energy with all the products on the surface, from the reactants apart", "eV": {"r²SCAN+rVV10": -3.77, "optB88-vdW": -2.82, "rev-vdW-DF2": -3.17, "RPBE": -0.82}, "agreement": "The slab's 3 methods with dispersion agree on the sign, and span 0.95 eV, or 25% of r²SCAN+rVV10's value. RPBE, without dispersion, has the same sign as r²SCAN+rVV10."}], "states": [{"state": "the surface after the step", "is": "a minimum", "energy_eV": -3.78, "lengths_Å": {"C80–H83": 4.26, "H83–Ru59": 3.25, "C80–Ru59": 2.17}, "bonded_neighbours_Å": {"Ru59": "C80 2.17, C81 2.21, Al65 2.61, 9 Ru at 2.72 to 2.79", "C80": "H82 1.15, H84 1.15, C81 1.47, Ru59 2.17, Ru60 2.26, Ru55 2.28", "H83": "Ru58 1.82, Ru53 1.92, Ru54 2.00"}, "bader_charges_e": {"Ru59": 0.02, "C80": -0.32, "H83": -0.29, "sum over the atoms from the gas": 0.11}, "work_function_eV": 3.99, "dipole_e_Å": 0.65, "other_bonds_since_the_reactants": "Ru52–C67, Ru52–H71, Ru53–H83, Ru54–H83, Ru55–C80, Ru55–H84, Ru58–Al65, Ru58–H83 and 6 more formed, and Al65–C67 parted"}], "notes_on_the_results": {"doubts": ["By the surface after the step, Ru52–C67, Ru58–Al65, Ru59–Al65, Ru63–Al65 and Ru63–C67 formed, and Al65–C67 parted too. The energies include that.", "In the surface after the step the molecule comes within 2.9 Å of its periodic image, so the values are those of a crowded layer."]}}], "rates": {"about": "Rates are by transition-state theory, from each named method's energies on r²SCAN+rVV10's structures, with a value for each temperature. The spread is the range of the methods' logarithms. rev-vdW-DF2 and optB88-vdW are close kin, so their agreement shows little. Gases are ideal, with their translation, rigid rotation, symmetry number and spin. Calculated vibrations are r²SCAN+rVV10's harmonic ones, of the whole molecule and of the surface's light atoms that it engages. A small imaginary one counts as real, and any under 50 cm⁻¹ is raised to that. Estimated vibrations come from a rule of ours, which turns a gas's rigid motions into soft vibrations and is fitted to calculated ones, so their prefactors are only typical ones. On 919 calculated states, most of them outside that fit, it misses the free energy's thermal part by 12% on average (about 13-fold in a rate at 280 °C), and by far more with bulky ligands, so it's shifted to match a like calculated state where there is one. Every site is taken to cover 0.2 nm², to match the calculated one, to ignore its neighbours and to trap each molecule that strikes it while it's empty. Desorption follows from that by detailed balance. “At once” marks a constant over kT/h, about 10¹³ s⁻¹, where this theory fails and no spread is given. A reaction's rate is how fast an unreacted site is converted for good, if that were its only reaction. A product can fall back until its by-product leaves, or until a further step uses it up, which is assumed to take a second. Only the time that a site spends unreacted is counted, so a rate can exceed that step's. A reaction with no barrier, whose product lies below the bound molecule, is taken straight from the gas, with no wait as that molecule, so its rate is an upper limit. An H atom that splits off an arriving molecule on a metal is assumed not to return. The rate includes the wait for a molecule, so it can't exceed the collisions, and methods that all reach that limit may still differ on the barrier. Tunnelling, other conformers and a weakly bound molecule's free gliding are left out, so the spread isn't the whole error. These are single steps on an ideal face, and not rates of growth.", "celsius": [150, 250, 350, 450], "gas_pressure_Pa": 10, "log10_collisions_with_a_site_per_second": [4.4, 4.3, 4.3, 4.3], "the_whole_molecule": {"vibrations": "calculated", "entropy_of_adsorption_J_per_mol_K_at_250_C_and_1_bar": -218, "desorption": {"log10_prefactor_per_second_at_250_C": 19.5, "arrhenius_activation_energy_eV_at_250_C": {"r²SCAN+rVV10": 2.95, "rev-vdW-DF2": 2.44, "optB88-vdW": 2.31}, "log10_rate_constant_per_second": {"r²SCAN+rVV10": [-15.7, -9.0, -4.4, -1.1], "rev-vdW-DF2": [-9.5, -4.0, -0.2, 2.5], "optB88-vdW": [-8.1, -2.8, 0.8, 3.3], "spread": [7.6, 6.2, 5.2, 4.4]}}, "log10_share_of_sites_taken_if_it_did_not_react": {"r²SCAN+rVV10": [0.0, 0.0, 0.0, 0.0], "rev-vdW-DF2": [0.0, 0.0, 0.0, 0.0], "optB88-vdW": [0.0, 0.0, 0.0, 0.0], "spread": [0.0, 0.0, 0.0, 0.0]}}, "reactions": [{"equation": "AlEt₃ → AlEt₂* + Et*", "note": "No barrier was found on the path to its product, so its rate is an upper limit.", "vibrations": "calculated", "log10_chance_that_a_colliding_molecule_reacts_before_it_leaves": {"r²SCAN+rVV10": [0.0, 0.0, 0.0, 0.0], "rev-vdW-DF2": [0.0, 0.0, 0.0, -0.3], "optB88-vdW": [0.0, 0.0, 0.0, -1.8], "spread": [0.0, 0.0, 0.0, 1.8]}, "log10_rate_per_site_per_second_if_it_were_the_only_reaction": {"r²SCAN+rVV10": [4.4, 4.3, 4.3, 4.3], "rev-vdW-DF2": [4.4, 4.3, 4.3, 4.0], "optB88-vdW": [4.4, 4.3, 4.3, 2.5], "spread": [0.0, 0.0, 0.0, 1.8]}}, {"equation": "AlEt₃ → AlC₄H₉* + C₂H₅* + H*, in which further bonds part too", "note": "No path was found, so it has no rate."}]}, "run_times": ["placing of the adsorbate's starts, by geometry alone: 4 s on 4 vCPUs (AMD EPYC).", "relaxations with a learned potential, and not DFT, 2 runs (86 atoms): 1 to 46 s each on one shared H100.", "anneals by molecular dynamics, and relaxations with a learned potential, and not DFT, 3 runs (86 atoms): 46 to 77 s each on one shared H100.", "search for poses with the learned potential PET-MAD-S 1.6.0 and D3 (86 atoms): 1,173 s on 16 vCPUs (Intel Xeon).", "r²SCAN+rVV10 relaxation, with the learned potential PET-MAD choosing the steps, 11 runs (64 to 86 atoms): 88 to 959 s each on 16 vCPUs (AMD EPYC, Intel Xeon).", "r²SCAN+rVV10 single point, with a search for lower electronic states, 9 runs (64 to 86 atoms): 700 to 2,267 s each on 16 vCPUs (AMD EPYC, Intel Xeon).", "r²SCAN+rVV10 relaxation of a molecule in the DFT code, with the learned potential PET-MAD choosing the steps (22 atoms): 40 s on 8 vCPUs (AMD EPYC).", "r²SCAN+rVV10 single point of a molecule in the DFT code, with a search for lower electronic states (22 atoms): 35 s on 8 vCPUs (AMD EPYC).", "search for the step's paths with the learned potential PET-MAD and D3(BJ), 2 runs (86 atoms): 3,230 to 3,265 s each on 16 vCPUs (AMD EPYC, Intel Xeon).", "r²SCAN+rVV10 search for saddles and their ends in the DFT code, with the learned potential PET-MAD choosing the steps, 2 runs (86 atoms): 7,834 to 12,515 s each on 32 vCPUs (AMD EPYC, Intel Xeon).", "rev-vdW-DF2 single point, with a search for lower electronic states, 5 runs (64 to 86 atoms): 237 to 429 s each on 16 vCPUs (AMD EPYC, Intel Xeon).", "optB88-vdW single point, with a search for lower electronic states, 5 runs (64 to 86 atoms): 221 to 934 s each on 16 vCPUs (AMD EPYC, Intel Xeon).", "RPBE single point, with a search for lower electronic states, 5 runs (64 to 86 atoms): 198 to 798 s each on 16 vCPUs (AMD EPYC, Intel Xeon).", "rev-vdW-DF2 single point of a molecule in the DFT code, with a search for lower electronic states (22 atoms): 35 s on 8 vCPUs (AMD EPYC).", "optB88-vdW single point of a molecule in the DFT code, with a search for lower electronic states (22 atoms): 35 s on 8 vCPUs (AMD EPYC).", "RPBE single point of a molecule in the DFT code, with a search for lower electronic states (22 atoms): 47 s on 8 vCPUs (Intel Xeon).", "search for the lowest product with the learned potential PET-MAD and D3(BJ) (86 atoms): 425 s on 16 vCPUs (Intel Xeon).", "r²SCAN+rVV10 search near a path's top in the DFT code, with the learned potential PET-MAD choosing the steps, 2 runs (86 atoms): 1,084 to 1,626 s each on 16 vCPUs (AMD EPYC).", "r²SCAN+rVV10 force constants by finite differences in the DFT code, 4 runs (86 atoms): 2,850 to 7,951 s each on 16 vCPUs (AMD EPYC, Intel Xeon).", "r²SCAN+rVV10 force constants by finite differences in the DFT code (22 atoms): 3,527 s on 8 vCPUs (Intel Xeon)."]}